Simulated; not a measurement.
{"formula": "Ca2Pt3GaSi4", "space_group": "P-4m2", "property": "orbital make-up of the electronic states", "method": {"name": "r²SCAN, with Löwdin's projections of the states", "program": "our DFT code", "known_error": "In our tests on 61 crystals, our DFT code and VASP agreed within 0.05 eV on a centre and 1 point on a share nine times in ten, but another choice of orbitals often changes a share by 10 to 60% of itself, and typically moves a centre by 0.1 eV, or by 0.3 for an early metal's d and 0.7 for a metal's p."}, "notes": ["Our DFT code projects the states on free atoms' orbitals, made orthogonal by Löwdin's method, and our own script averages over energy, so counts and shares are approximate.", "A shell's centre is the mean energy of the middle 80% of its filled states, over all its element's atoms, and its marks are the means around their 10% and 90% points. Its count includes its share of the bonds, so a formally empty shell has one too.", "Energies are from the Fermi level, and states are counted down to −12 eV, or −17 for Ga 4s, Ga 4p and Si 3p. A shell may have gaps between its marks, so its centre is a mean and needn't be a level. Weight in a distant band can pull a mark far out, and the centre too.", "Densities of states are of both spins, and are converged to about 5%, except beside narrow peaks and in dips. Those at the Fermi level are averaged over about 0.1 eV, so beside a steep edge they take in its tail.", "The rest of the states lies in shells that aren't named, such as most elements' outer s, or in no orbital, as between the atoms. Most metals' empty p shells aren't projected on, so their neighbours' counts and shares take in part of that weight.", "The empty d shell of Ca is projected on for the shares, and not for the counts.", "The d shell of Ca is wide enough to take in part of the neighbours' states, so its weight at the Fermi level can be too high.", "These states are calculated without spin–orbit coupling, which would split Pt 5d."], "structure": {"cell": {"a": 4.141, "c": 10.21}, "sites": [["Ca", "2g", 0, 0.5, 0.252], ["Pt", "1a", 0, 0, 0], ["Pt", "2g", 0, 0.5, 0.6239], ["Ga", "1b", 0.5, 0.5, 0], ["Si", "1c", 0.5, 0.5, 0.5], ["Si", "1d", 0, 0, 0.5], ["Si", "2g", 0, 0.5, 0.858]], "relaxed_in": "r²SCAN", "starting_structure": "a calculated one from the Alexandria database"}, "values": {"filled_shells": {"Pt 5d": {"electrons_per_atom": 9.0, "centre_eV": -4.37, "lower_mark_eV": -6.5, "upper_mark_eV": -2.0}, "Ga 4s": {"electrons_per_atom": 1.1, "centre_eV": -7.5, "lower_mark_eV": -11.0, "upper_mark_eV": -1.9}, "Ga 4p": {"electrons_per_atom": 2.4, "centre_eV": -4.56, "lower_mark_eV": -9.4, "upper_mark_eV": -1.0}, "Si 3p": {"electrons_per_atom": 3.0, "centre_eV": -3.92, "lower_mark_eV": -7.6, "upper_mark_eV": -0.6}}, "states_at_the_fermi_level_per_eV_per_atom": 0.35, "mean_states_per_eV_per_atom_in_ranges_from_the_fermi_level": {"−1.5 to 0 eV": 0.43, "−0.3 to 0 eV": 0.36, "0 to 0.3 eV": 0.31, "0 to 1.5 eV": 0.27}, "shares_at_the_fermi_level_percent": {"Si 3p": 40, "Pt 5d": 19, "Ca 3d": 16, "Ga 4p": 5, "Ga 4s": 2, "the rest": 18}, "states_at_the_fermi_level_per_eV_per_atom_of_its_element": {"Ca 3d": 0.28, "Pt 5d": 0.23, "Ga 4s": 0.065, "Ga 4p": 0.17, "Si 3p": 0.36}}, "ground_state": {"method": "r²SCAN", "program": "our DFT code", "energy_above_hull_meV_per_atom": 6, "magnetic_order": "none"}, "notes_on_the_results": {"notes": ["Within 1.5 eV of the Fermi level the density of states, per eV and atom and averaged over about 0.1 eV, is highest (0.48) at −0.85 eV. Within 1.5 eV of the Fermi level it is lowest (0.22) at +1.30 eV."]}, "run_times": {"this_property": ["Our DFT code, r²SCAN single point with density of states, 2 runs (10 atoms, 324 k-points, 1,792-point k-mesh for the density of states): 24 to 27 s each on 16 vCPUs (AMD EPYC).", "Of these, the runs added for the analysis of the shells (methods run: r²SCAN) used 7.2 vCPU-minutes.", "Of these, the runs added for the analysis of the Fermi level (methods run: r²SCAN) used 6.4 vCPU-minutes.", "A calculation may also rest on runs that weren't added for it."]}}